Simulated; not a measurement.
{"formula": "Hf4SnC3", "space_group": "P6_3/mmc", "property": "Bader charges", "method": {"name": "r²SCAN, with Bader's analysis of the density", "program": "our DFT code", "known_error": "In our tests on over 100 crystals, our DFT code's and VASP's mean charges of an element differed by 0.01 e in the median, and by about 0.3 e at most, in perchlorates, where our DFT code's match a calculation with all the electrons."}, "notes": ["Sites are numbered by element in the order of the structure's list, and are given only where an element's atoms differ by 0.05 e or more.", "A Bader charge is not an oxidation state: in a salt it's usually smaller, and in an alloy it also counts how the atoms share the space.", "Our own script averages the atoms' charges, and gives any maximum of the density on a bond between two like atoms of a non-metal or metalloid to those atoms.", "Electrons between the atoms, as in an electride, count as an atom's unless the density has a maximum there.", "The values leave out spin–orbit coupling."], "values": {"mean_charges_e": {"Hf": 1.86, "Sn": -0.98, "C": -2.15}, "charges_of_unlike_sites_e": {"Hf1": 1.71, "Hf2": 2.01}, "mean_basin_volumes_Å3": {"Hf": 12.4, "Sn": 27.5, "C": 14.1}}, "structure": {"cell": {"a": 3.318, "c": 25.023}, "sites": [["Hf", "4e", 0, 0, 0.154], ["Hf", "4f", "1/3", "2/3", 0.0512], ["Sn", "2c", "1/3", "2/3", 0.25], ["C", "2a", 0, 0, 0], ["C", "4f", "1/3", "2/3", 0.6086]], "relaxed_in": "r²SCAN", "starting_structure": "a calculated one from the Open Quantum Materials Database"}, "ground_state": {"method": "r²SCAN", "program": "our DFT code", "energy_above_hull_meV_per_atom": 0, "magnetic_order": "none"}, "run_times": {"this_property": ["Our DFT code, r²SCAN single point with Bader charges (16 atoms, 450 k-points): 83 s on 4 vCPUs (Intel Xeon)."]}}